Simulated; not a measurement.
{"formula": "InSiTe3", "space_group": "C2/m", "property": "point defect", "of": {"defect": "F on Te's site", "site": ["Te", "8j", 0.2449, 0.1696, 0.7413]}, "method": {"name": "r²SCAN+rVV10 supercell at one k-point, searched from several starting structures in PBEsol, corrected for its size, and set against HSE06's band edges", "program": "VASP 6.6.1, with our DFT code for the band edges and the permittivity, and pydefect 0.10.1 for the correction"}, "notes": ["Charges from +1 to −1 were calculated, in a supercell of 50 atoms whose images lie 11.9 Å apart. There, at one mean-value k-point, away from Γ, VASP relaxed twelve defect structures with PBEsol, and then, with r²SCAN+rVV10, the best at each charge that the defect held. A relaxation stops, often at its first step in the second functional, once it is predicted to gain under 4 meV more in the first or 8 meV in the second, and that gain is counted. One that runs out of steps may have up to 50 meV left. The size correction (after Kumagai and Oba) uses a static permittivity of 8 to 20 by axis. Of two sites it is on the one that is lowest at a charge of +1, by 0.03 eV in PBEsol. Its other charges were started only there, and on another site its levels may differ.", "F₂ is taken as no richer than at 1000 K and 1 bar, and all else is at 0 K.", "Only the nearest neighbours are listed, so longer bonds may be left out.", "The remaining notes are on the crystal's structure and ground state.", "Without spin–orbit coupling, a narrow gap in r²SCAN+rVV10 of a compound of Sb, Te, Hg or Tl can be too wide as well as too narrow.", "With spin–orbit coupling a gap in r²SCAN+rVV10 is usually too narrow, so it needn't be nearer the real one than the gap without."], "structure": {"cell": {"a": 7.067, "b": 12.245, "c": 7.675, "beta": 107.58}, "sites": [["In", "4g", 0, 0.1669, 0], ["Si", "4i", 0.4477, 0, 0.8418], ["Te", "4i", 0.2461, 0, 0.2591], ["Te", "8j", 0.2449, 0.1696, 0.7413]], "relaxed_in": "r²SCAN+rVV10", "starting_structure": "a calculated one from the Alexandria database"}, "values": {"host_band_gap_eV": 1.1, "stable_charges": [1, 0], "transition_levels": [{"charges": "+1/0", "above_valence_band_eV": 1.07, "below_conduction_band_eV": 0.03, "kind": "shallow donor"}], "formation_energy_with_fermi_level_at_valence_band_top_eV": {"+1": 0.22, "0": 1.29, "-1": 2.95}, "formation_energy_with_fermi_level_in_mid_gap_eV": 0.77, "growth_for_these_energies": {"favours_the_defect": "most", "chemical_potentials_from_elements_at_0_K_eV": {"F": -4.25, "Te": -0.28}, "in_equilibrium_with": ["elemental Si", "solid SiF₄ from the Materials Project", "solid In₇Te₁₀ from the Materials Project"]}}, "ground_state": {"method": "r²SCAN+rVV10", "program": "our DFT code", "energy_above_hull_meV_per_atom": 0, "magnetic_order": "none"}, "notes_on_the_results": {"notes": ["Aligned by the mean electrostatic potential, HSE06's valence-band top lies 0.20 eV below r²SCAN+rVV10's, and its conduction-band bottom 0.13 eV above r²SCAN+rVV10's, whose gap is 0.77 eV with the supercell's settings. These values leave out spin–orbit coupling, which narrows the ground state's gap by 0.14 eV. Unless it is said below, a deep level stays put while those edges move, so its depth changes by that edge's shift.", "The level (+1/0) is shallow: no deeper state of its electron was found by a search that began in PBEsol, and a hydrogen-like model with a calculated band mass of 0.45 free-electron masses binds it by roughly 0.028 eV. No negative state was found to be stable in the gap (though the crossing (+1/−1) lies only 0.26 eV inside the conduction band).", "At a charge of +1, it has 1 Si at 1.63 Å, where Te had 1 Si at 2.51 Å and 2 In at 3.00 Å (of which 2 In are now 3.78 to 3.81 Å away), and lies 0.9 Å off the site.", "At a charge of −1 it or the atoms near it can rearrange, but the best such structure that was found misses being stable by 0.56 eV where it comes nearest: it has 2 In at 2.23 Å, where Te had 1 Si at 2.51 Å and 2 In at 3.00 Å (of which 1 Si is now 2.88 Å away), and lies 1.3 Å off the site."], "on_the_method": {"known_error": "Twenty donors' levels were 0.15 eV from measured ones on average, but the seven deeper than 0.1 eV were 0.4 off and the worst 1.4; formation energies were 0.5 eV off for Schottky and Frenkel pairs, nearly all in halides, and a like calculation of neutral oxygen vacancies was 0.8 eV off."}}, "run_times": {"this_property": ["Our DFT code, r²SCAN single point, 2 runs (10 atoms): 6 s (30 k-points) and 16 s (135 k-points) on 4 vCPUs (AMD EPYC).", "Our DFT code, r²SCAN single point with band energies (10 atoms, 80 k-points, bands at 131 k-points): 10 s on 16 vCPUs (AMD EPYC).", "Our DFT code, r²SCAN single point with band energies, 2 runs (10 atoms, 80 k-points): 12 s (bands at 35 k-points) and 12 s (bands at 30 k-points) on 4 vCPUs (AMD EPYC).", "Our DFT code, HSE06 single point with band energies (10 atoms, 48 k-points, bands at 5 k-points): 2.3 min on 16 vCPUs (AMD EPYC).", "Our DFT code, r²SCAN single point with band energies (10 atoms, 4×4×4 k-mesh, bands at 4 k-points): 12 s on 4 vCPUs (AMD EPYC).", "Our DFT code, r²SCAN DFPT Γ-point phonons, permittivity and Born charges with their ground state (10 atoms, 80 k-points, 7×7×7 k-mesh for the density and further k-points of its own for the field's response): 2.3 min on 16 vCPUs (AMD EPYC).", "pydefect, finite-size charge corrections, 11 runs: 2 to 3 s each on 4 vCPUs (AMD EPYC), summing to 23 s.", "Its runs, timed or not, include those on the perfect crystal, and any on an element, but not those behind its hull of competing phases."]}}